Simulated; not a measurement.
{"formula": "In8As7P", "space_group": "F-43m", "property": "point defect", "of": {"defect": "P vacancy"}, "method": {"name": "DD-RSH-CAM supercell at one k-point, with the atoms held where r²SCAN+rVV10 left them after a search in PBEsol, and corrected for its size", "program": "VASP 6.6.1, with our DFT code for the band gap and the permittivities, and pydefect 0.10.1 for the correction", "known_error": "Seven anion vacancies' levels were 0.2 eV from measured ones on average."}, "notes": ["Those differ slightly, which adds to the error of any difference between the runs, and can by itself fail a check.", "Charges from +3 to +1 were calculated, in a supercell of 64 atoms whose images lie 12.1 Å apart. There, at one mean-value k-point, away from Γ, VASP relaxed six defect structures with PBEsol, and then, with r²SCAN+rVV10, the best at each charge that the defect held. A relaxation stops, often at its first step in the second functional, once it is predicted to gain under 4 meV more in the first or 8 meV in the second, and that gain is counted. One that runs out of steps may have up to 50 meV left. The size correction (after Kumagai and Oba) uses a static permittivity of 14.5, from our DFT code's perturbation theory with r²SCAN. That functional gives this crystal a direct gap of only 0.26 eV, so the permittivity is a rough one, from a coarse k-mesh that avoids the points of high symmetry.", "A shallow level's depth isn't the hybrid's own, since the model takes its mass and permittivity from the study in r²SCAN."], "caution": "Some of these results are doubtful; see the notes after them.", "structure": {"cell": {"a": 12.114}, "sites": [["In", "16e", 0.1251, 0.1251, 0.1251], ["In", "16e", 0.6228, 0.6228, 0.6228], ["As", "4a", 0, 0, 0], ["As", "24g", 0.5004, 0.25, 0.25], ["P", "4b", 0.5, 0.5, 0.5]], "relaxed_in": "r²SCAN+rVV10", "starting_structure": "an ordered model of a disordered alloy, made by putting other elements into a structure from the Materials Project or the Crystallography Open Database and relaxing it with the learned potential PET-OMat"}, "values": {"host_band_gap_eV": 0.58, "stable_charges": [1, 0], "further_charges_may_be_stable": true, "transition_levels": [{"charges": "+1/0", "above_valence_band_eV": 0.58, "below_conduction_band_eV": 0.0, "kind": "shallow donor"}]}, "ground_state": {"method": "r²SCAN+rVV10", "program": "our DFT code", "energy_above_hull_meV_per_atom": 2, "magnetic_order": "none"}, "notes_on_the_results": {"notes": ["VASP then ran DD-RSH-CAM on one of the defect's structures and on the perfect cell, with the atoms held. Those are the states that were stable in r²SCAN or might become so, and the hybrid hasn't tested any other charge. The valence-band top is the perfect cell's highest level, moved by r²SCAN's step from its k-point to the true top, and the gap of 0.6 eV is DD-RSH-CAM's by our DFT code. DD-RSH-CAM's share of exact exchange falls from 100% at short range to 8% at long range, which is the inverse of the crystal's electronic permittivity, and is half way between at 0.4 Å.", "As the Fermi level rises through the gap, the defect's charge goes from +1 to 0. (+1/0) is shallow: no supercell had that charge, and a hydrogen-like model with a calculated band mass of 0.051 free-electron masses binds it by under 0.01 eV. No negative state was found to be stable in the gap.", "Counting from the valence-band top, the study from r²SCAN+rVV10's energies, in HSE06's gap of 0.5 eV, has (+1/0) shallow, under 0.01 eV from the conduction-band bottom by a hydrogen-like model.", "At a charge of +1, its 4 nearest In (at first 2.58 Å away) move by up to 0.6 Å outwards and 0.4 Å inwards.", "No run was made at a charge of 0, so a deeper state there isn't ruled out. No run was made at a negative charge, since the search stops where PBEsol shows no level of the defect's own for more electrons, so such a state isn't ruled out.", "With so narrow a gap in r²SCAN the bands are far from parabolic, so the band mass is rough, and so is a shallow level's depth.", "The remaining notes are on the crystal's structure and ground state.", "In r²SCAN+rVV10, a gap as narrow as this crystal's is often half the real one, or less."]}, "run_times": {"this_property": ["Our DFT code, r²SCAN DFPT permittivity and Born charges with their ground state (16 atoms, 5×5×5 k-mesh, 5×5×5 k-mesh for the density and further k-points of its own for the field's response): 91 s on 16 vCPUs (AMD EPYC).", "Our DFT code, RPA@r²SCAN dielectric matrix at one q-point with its ground state (16 atoms, 1 k-point, 1,854 empty bands, 150 eV screening cutoff): 42 s on 16 vCPUs (AMD EPYC).", "Our DFT code, DD-RSH-CAM single point (16 atoms, 4×4×4 k-mesh): 2.1 min on 16 vCPUs (AMD EPYC).", "Our DFT code, DD-RSH-CAM's screened stand-in single point with band energies (16 atoms, 4×4×4 k-mesh, bands at 2 k-points): 2.5 min on 16 vCPUs (AMD EPYC).", "Our DFT code, r²SCAN single point, 2 runs (16 atoms): 9 s (3×3×3 k-mesh) and 18 s (5×5×5 k-mesh) on 4 vCPUs (AMD EPYC).", "Our DFT code, r²SCAN single point with band energies (16 atoms, 4×4×4 k-mesh, bands at 32 k-points): 14 s on 16 vCPUs (AMD EPYC).", "Our DFT code, r²SCAN single point with band energies, 3 runs (16 atoms, 4×4×4 k-mesh): from 13 s (bands at 2 k-points) to 17 s (bands at 4 k-points) on 4 vCPUs (AMD EPYC), summing to 45 s.", "Our DFT code, HSE06 single point (16 atoms, 4×4×4 k-mesh): 1.7 min on 16 vCPUs (AMD EPYC).", "Our DFT code, HSE06 single point with band energies (16 atoms, 4×4×4 k-mesh, bands at 2 k-points): 2.8 min on 16 vCPUs (AMD EPYC).", "Our DFT code, r²SCAN DFPT permittivity and Born charges with their ground state (16 atoms, 3×3×3 k-mesh): 91 s on 16 vCPUs (AMD EPYC).", "Our DFT code, r²SCAN DFPT Γ-point phonons with their ground state (16 atoms, 3×3×3 k-mesh): 12 min on 16 vCPUs (AMD EPYC).", "pydefect, finite-size charge corrections, 8 runs: 2 to 4 s each on 4 vCPUs, summing to 22 s.", "Its runs, timed or not, include those on the perfect crystal, and the semilocal search for the defect's structures."]}}